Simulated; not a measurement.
{"formula": "ZnO", "space_group": "P6_3mc", "property": "a dopant's or impurity's charge states, levels and formation energy", "of": {"defect": "Cl on O's site"}, "series": ["Guests on O's site in ZnO (P6_3mc)", "Cl on O's site in different crystals"], "results": {"r²SCAN": {"method": {"name": "r²SCAN supercell at one k-point, searched from several starting structures in PBEsol, corrected for its size, and set against HSE06's band edges, with the energies of the states that are stable or nearly so from a larger supercell of 140 atoms", "program": "VASP 6.6.1 for the supercells and the alignment of the band edges, and our DFT code for the host's permittivities, gap in HSE06 and competing phases, with our own scripts for the search, the relaxations and the size correction", "known_error": "As it's run here, 16 levels of single donors were 0.12 eV from measured ones on average, or 39% of their mean depth. It gave no value for 4 more, which may be the harder ones. The tests of the method as it's run here weren't blind: the calculation, and our rules for which values count, were refined after results on those cases had been seen, though nothing was fitted to them. With earlier builds and no larger supercell, a blind test missed our pass mark on 20 donors, whose depths were 0.15 eV from measured ones on average (75% of the mean depth). Formation energies were checked only for 8 interstitial 3d metals in Si, and were 0.43 eV (16%) from measured ones on average, and mostly too low.", "formation_energies": "They are VASP's, all lowered by 0.20 eV, which is our DFT code's difference from it on single points at a charge of +1, each with its own elements. That is because VASP's PAW files here are lighter."}, "values": {"host_band_gap_in_HSE06_eV": 2.54, "stable_charges": [1, 0], "further_charges_may_be_stable": true, "transition_levels": [{"charges": "+1/0", "rests_on": "a hydrogen-like model with r²SCAN's band mass", "above_valence_band_eV": 2.51, "below_conduction_band_eV": 0.03, "kind": "shallow donor"}], "formation_energy_with_fermi_level_at_valence_band_top_eV": {"+1": -1.76, "0": 0.75}, "formation_energy_with_fermi_level_in_mid_gap_eV": -0.49, "growth_for_these_energies": {"favours_the_defect": "most", "chemical_potentials_from_elements_at_0_K_eV": {"Cl": -2.07, "O": -3.28}, "in_equilibrium_with": ["elemental Zn", "solid ZnCl₂ from the Materials Project"]}}, "bader_charges": {"method": "Bader's partition of r²SCAN's density in our DFT code, on VASP's structures and spins, in units of e. They are usually much smaller than formal charges.", "by_the_cell's_charge": {"+1": {"guest": -0.64, "atom_that_it_replaces": -1.29, "nearest_neighbours": [{"element": "Zn", "count": 4, "mean_charge": 1.27, "in_the_perfect_crystal": 1.29}]}}}, "second_code": {"method": "Our DFT code repeated the stable states in r²SCAN as single points on VASP's structures and spins, with its own PAW files and its own energies of the elements. It then searched each for a lower electronic state, with the spin free and the atoms held. The structures, the band edges, any change in a larger supercell and any hydrogen-like estimate are taken from the first calculation, so those aren't checked.", "formation_energy_from_the_elements_in_mid_gap": {"dft_eV": 0.72, "difference_as_percent": -21.6}, "search_by_charge": {"+1": "It found no state more than 0.05 eV lower."}}}, "HSE06": {"method": {"name": "HSE06 supercell at one k-point, with the atoms relaxed from where r²SCAN left them after a search in PBEsol, and corrected for its size, with r²SCAN's changes of energy in a larger supercell of 140 atoms", "program": "Our DFT code, after the semilocal runs in VASP 6.6.1, with our own scripts for the search, the relaxations and the size correction", "known_error": "As it's run here, 19 levels of single donors were 0.10 eV from measured ones on average, or 32% of their mean depth. It gave no value for 1 more, which may be the harder ones. The tests of the method as it's run here weren't blind: the calculation, and our rules for which values count, were refined after results on those cases had been seen, though nothing was fitted to them. With an earlier build of VASP, no larger supercell and the atoms held, a blind test missed our pass mark on 20 donors, whose depths were 0.13 eV from measured ones on average (59% of the mean depth)."}, "values": {"host_band_gap_eV": 2.54, "stable_charges": [1, 0], "further_charges_may_be_stable": true, "transition_levels": [{"charges": "+1/0", "rests_on": "a hydrogen-like model with r²SCAN's band mass", "above_valence_band_eV": 2.51, "below_conduction_band_eV": 0.03, "kind": "shallow donor"}]}}, "DD-RSH-CAM": {"method": {"name": "DD-RSH-CAM supercell at one k-point, with the atoms relaxed from where r²SCAN left them after a search in PBEsol, and corrected for its size, with r²SCAN's changes of energy in a larger supercell of 140 atoms", "program": "Our DFT code, after the semilocal runs in VASP 6.6.1, with our own scripts for the search, the relaxations and the size correction", "known_error": "As it's run here, 20 levels of single donors were 0.15 eV from measured ones on average, or 50% of their mean depth, and mostly too deep. The tests of the method as it's run here weren't blind: the calculation, and our rules for which values count, were refined after results on those cases had been seen, though nothing was fitted to them. With an earlier build of VASP, no larger supercell and the atoms held, a blind test missed our pass mark on 17 donors, whose depths were 0.19 eV from measured ones on average (79% of the mean depth)."}, "values": {"host_band_gap_eV": 3.94, "stable_charges": [1, 0], "further_charges_may_be_stable": true, "transition_levels": [{"charges": "+1/0", "rests_on": "a hydrogen-like model with r²SCAN's band mass", "above_valence_band_eV": 3.91, "below_conduction_band_eV": 0.03, "kind": "shallow donor"}]}}}, "formation_energy_from_the_elements_in_mid_gap": {"about": "The guest comes from its element at 0 K, and any atom that it replaces returns to its own, so no compound limits their chemical potentials. The Fermi level is in the middle of HSE06's gap, and each method has its own lowest charge there. The elements have r²SCAN's structures and magnetic orders in each method, but for weak moments and moves worth under 0.05 eV, and any change that r²SCAN found in a larger supercell is added in each. Unless it's noted otherwise, the r²SCAN and rev-vdW-DF2 values are VASP's, shifted by our DFT code's difference from it on single points in r²SCAN. The HSE06 value comes from the same code and supercells as its levels, with no dispersion forces. The rev-vdW-DF2 value comes from single points in VASP on r²SCAN's structures and spins, at each charge within 0.5 eV of the lowest in r²SCAN. HSE06's and rev-vdW-DF2's formation energies haven't been checked against measurements.", "r²SCAN": {"program": "VASP, shifted towards our DFT code", "charge": 1, "energy_eV": 0.72}, "HSE06": {"program": "our DFT code", "charge": 1, "energy_eV": 0.82, "by_charge_with_fermi_level_at_valence_band_top_eV": {"+1": -0.45}}, "rev-vdW-DF2": {"program": "VASP, shifted towards our DFT code", "charge": 1, "energy_eV": 0.88}, "agreement": {"on_the_sign": "they agree", "spread_eV": 0.16, "spread_as_percent_of_the_mean_size": 20}}, "explaining_quantities": {"about": "These are for the first supercell, and the charges that came out stable, except those whose energy is only an estimate. Each functional relaxes from the last one's structure, and stops once it's predicted to gain under 8 meV more (16 in r²SCAN, after its first step), so distances may be a few hundredths of an Å off its own minimum, or still the last one's. One k-point can split bonds that should be equal, by as much as 6% for a soft centre in a narrow gap, and so a splitting of that size doesn't show a real distortion. A guest's move off its site may be false too. Orbitals are Kohn–Sham ones at the supercell's one k-point, which misses the band edges, and count from that functional's own valence-band top with no correction for the cell's charge, so they aren't transition levels. The nearest atoms needn't all be bonded.", "host_band_edges_on_r²SCAN's_structure_with_the_mean_potentials_aligned": {"r²SCAN": {"valence_band_top_eV": 0.0, "conduction_band_bottom_eV": 1.23}, "HSE06": {"valence_band_top_eV": -0.91, "conduction_band_bottom_eV": 1.63}}, "host_static_permittivity_in_r²SCAN_principal_values": [8.8, 8.8, 9.7], "r²SCAN": {"moments_and_shares": "within VASP's atomic spheres", "nearest_atoms_of_the_replaced_atom_Å": {"Zn": [1.97, 1.97, 1.97, 1.98]}, "by_charge": {"+1": {"nearest_atoms_Å": {"Zn": [2.35, 2.35, 2.36, 2.4]}, "guest_off_its_site_Å": 0.03, "largest_move_of_a_host_atom_Å": 0.45, "the_cell's_moment_μB": 0, "highest_filled_orbital": {"eV": -0.13, "percent_on_the_guest": 0}, "lowest_empty_orbital": {"eV": 2.12, "percent_on_the_guest": 1}}}}, "HSE06": {"moments_and_shares": "Hirshfeld's and Voronoi's, in our DFT code", "nearest_atoms_of_the_replaced_atom_Å": {"Zn": [1.97, 1.97, 1.97, 1.98]}, "by_charge": {"+1": {"nearest_atoms_Å": {"Zn": [2.34, 2.34, 2.34, 2.39]}, "guest_off_its_site_Å": 0.05, "largest_move_of_a_host_atom_Å": 0.46, "the_cell's_moment_μB": 0, "highest_filled_orbital": {"eV": -0.17, "percent_on_the_guest": 0}, "lowest_empty_orbital": {"eV": 3.4, "percent_on_the_guest": 1}}}}, "DD-RSH-CAM": {"moments_and_shares": "Hirshfeld's and Voronoi's, in our DFT code", "nearest_atoms_of_the_replaced_atom_Å": {"Zn": [1.97, 1.97, 1.97, 1.98]}, "by_charge": {"+1": {"nearest_atoms_Å": {"Zn": [2.34, 2.34, 2.34, 2.41]}, "guest_off_its_site_Å": 0.05, "largest_move_of_a_host_atom_Å": 0.48, "the_cell's_moment_μB": 0, "highest_filled_orbital": {"eV": -0.2, "percent_on_the_guest": 0}, "lowest_empty_orbital": {"eV": 4.8, "percent_on_the_guest": 1}}}}}, "structure": {"host": {"relaxed_in": "r²SCAN", "relaxed_by": "our DFT code", "cell": {"a": 3.235, "c": 5.212}, "sites": [["Zn", "2b", "1/3", "2/3", 0], ["O", "2b", "1/3", "2/3", 0.3796]], "starting_structure": "a measured one from the Crystallography Open Database"}, "defect_in_r²SCAN": {"supercell_vectors_Å": [[9.706, 0.0, 0.0], [4.853, 8.406, 0.0], [0.0, 0.0, 10.423]], "the_16_nearest_atoms_from_the_guest_by_charge_Å": {"+1": [["Zn", 0.0, 2.2, 0.81], ["Zn", 1.91, -1.1, 0.81], ["Zn", -1.92, -1.11, 0.82], ["Zn", 0.03, 0.02, -2.4], ["O", -1.63, -0.94, -2.63], ["O", -1.62, -2.83, 0.02], ["O", 3.26, 0.01, 0.02], ["O", -3.26, 0.01, 0.02], ["O", 1.67, -0.94, -2.63], ["O", 1.62, -2.83, 0.02], ["O", 1.64, 2.82, 0.02], ["O", -1.64, 2.82, 0.02], ["O", 0.02, 1.92, -2.63], ["Zn", 0.01, 0.01, 3.28], ["O", -1.63, -0.94, 2.71], ["O", 1.64, -0.94, 2.71]]}}}, "notes": {"on all the methods": ["Charges from +1 to −1 were calculated, in a supercell of 72 atoms whose images lie 9.7 Å apart. There, at one mean-value k-point, away from Γ, VASP relaxed 15 defect structures with PBEsol, and then, with r²SCAN, the best at each charge that the defect held. A relaxation stops, often at its first step in the second functional, once it is predicted to gain under 4 meV more in the first or 8 meV in the second (16 after its first step), and that gain is counted. One that runs out of steps may have up to 50 meV left. The size correction (after Kumagai and Oba) uses a static permittivity of 8.8 to 9.7 by axis. Of the structures in PBEsol, 4 began from random distortions, at a charge of +1. Where PBEsol left other forms near the best there, the lowest few were relaxed in r²SCAN too. That stage found no clearly lower state that is counted.", "At a charge of −1 the extra electrons spread widely from each of the search's usual starting structures that settled in PBEsol, whose conduction band lies too low. So four distorted starting structures were relaxed again at a k-point where that band lies 1.32 eV higher. None gave a settled structure with those electrons localised in the gap. A DX centre isn't ruled out.", "Only the nearest neighbours are listed, so longer bonds may be left out.", "Every value leaves out spin–orbit coupling, which in r²SCAN narrows the host's gap by 0.02 eV (2%).", "The host was relaxed with its symmetry kept. On a coarser k-mesh that both codes took, VASP's gap with the supercell's PAW files differs from our DFT code's in HSE06 by −0.058 eV (−2.3%), and in DD-RSH-CAM by −0.083 eV (−2.1%). The conduction-band bottom is set by our DFT code's gap, so depths below it from VASP's cells would change by as much against VASP's own.", "DD-RSH-CAM's share of exact exchange comes from the electronic permittivity in r²SCAN, and wasn't made self-consistent. Fitted to the screening in the random-phase approximation on r²SCAN's bands, its inverse range is 1.40 Å⁻¹.", "The search can still miss a lower structure. In 91 settled defects of a random sample, twelve further random starting structures at each charge that they held lowered the least energy at some Fermi level by over 0.1 eV in 11, in r²SCAN's first supercell. The median of those falls was 0.4 eV (17% of the gap), and the largest 1.9 eV. Counting unstable charges too, 27 of 424 states fell by over 0.1 eV. This record's values include no such further random structures.", "To scale any error here, 0.1 eV is 3.9% of this crystal's gap in HSE06. The tests and other runs of ours that the methods' notes cite mostly used earlier builds of the programs."], "on r²SCAN": ["Aligned by the mean electrostatic potential, HSE06's valence-band top lies 0.92 eV below r²SCAN's, and its conduction-band bottom 0.40 eV above r²SCAN's, whose gap is 1.23 eV with the supercell's settings. Unless it is said below, a deep level stays put while those edges move, so its depth changes by that edge's shift.", "With r²SCAN, VASP also relaxed the states that are stable or nearly so in a larger supercell, of 140 atoms whose images lie 12.4 Å apart, and corrected them likewise. That changed their energies by −0.10 eV at +1. The results include those changes, while the structures are the first cell's. Any other charge takes the change of the nearest one that was repeated. Counting from the valence-band top, the first cell alone gave (+1/0) shallow, about 0.034 eV from the conduction-band bottom by a hydrogen-like model. A still larger cell might move the formation energy by up to as much again, either way.", "The level (+1/0) is shallow: no deeper state of its electron was found by a search that began in PBEsol, and a hydrogen-like model with a calculated band mass of 0.2 free-electron masses binds it by roughly 0.034 eV.", "At a charge of +1, it has 4 Zn at 2.35 to 2.40 Å, where O had 4 Zn at 1.97 Å.", "Cl₂ and O₂ are taken as no richer than at 1000 K and 1 bar, and all else is at 0 K. With the Fermi level less than 1.76 eV above the valence-band top its energy is below zero, so it would form until it had pushed the Fermi level back.", "The supercell's shape and volume were held, and the strain around this Cl reaches its images, so the formation energies may be too high or too low.", "HSE06 often makes so wide a gap too narrow, by a few tenths of an eV or, in the widest, by over 2 eV, so levels may lie further from one edge or both than is given, and one just inside the true gap may be missed. The edges' error also passes into the formation energies of charged states, and of those with a shallow or localised carrier.", "The chemical potentials rest on energies at 0 K in r²SCAN, by our DFT code, of the elements, the host and any competing phases, each relaxed within its symmetry and searched for lower magnetic states in small cells. Those phases were picked from lists of known and predicted crystals by earlier calculations and learned potentials' estimates, so one may have been missed. Unmeasured cells that seem to be only the host with a little of the guest weren't counted."], "on HSE06": ["Our DFT code then relaxed the perfect cell and two of the defect's structures in HSE06, on the same lattice. The perfect cell's atoms moved by up to 0.01 Å, which gained 0.00 eV, and the defect's structures were given the same moves beforehand. The valence-band top and the gap of 2.54 eV are HSE06's by our DFT code for the crystal's own cell, whose atoms were relaxed likewise, but on a k-mesh and with its symmetry kept. That hardly changed the gap.", "At each structure's end our DFT code searched for a lower electronic state, with the net spin free. The atoms were held in that search, so it can miss a state that is lower only once they have moved. For the states that count it found none more than 0.03 eV lower.", "With r²SCAN, VASP also relaxed the states that are stable or nearly so in a larger supercell, of 140 atoms whose images lie 12.4 Å apart, and corrected them likewise. That changed their energies by −0.10 eV at +1. HSE06 wasn't run in that cell, and its energies at those charges are given the same changes. Any other charge takes the change of the nearest one that was repeated.", "As the Fermi level rises through the gap, the defect's charge goes from +1 to 0. (+1/0) is shallow: no deeper state of its electron was found, and a hydrogen-like model with a calculated band mass of 0.2 free-electron masses binds it by roughly 0.034 eV. No negative state was found to be stable in the gap.", "Counting from the valence-band top, the study from r²SCAN's energies, in the same gap, has (+1/0) shallow, about 0.034 eV from the conduction-band bottom by a hydrogen-like model.", "At a charge of +1, it has 4 Zn at 2.34 to 2.39 Å, where O had 4 Zn at 1.97 Å.", "In HSE06 some of the charge is in a band at a charge of 0, so that state is left out.", "The defect's own relaxation in HSE06 gained 0.01 eV at +1.", "These further numbers aren't settled. A state at a charge of 0 isn't counted, since some of the charge is in a band. If it is counted, then by HSE06's own states, at +1 and 0, (+1/0) lies 0.54 eV inside the conduction band. The energy of so spread an electron depends on the cell. At its one k-point, the perfect crystal's lowest empty level lies 0.87 eV above the conduction-band bottom, and the electron gains up to 0.15 eV by exchange with itself.", "A shallow level's depth isn't the hybrid's own, since the model takes the mass and permittivity that the study in r²SCAN used. HSE06 often makes so wide a gap too narrow, by a few tenths of an eV or, in the widest, by over 2 eV, so levels may lie further from one edge or both than is given, and one just inside the true gap may be missed."], "on DD-RSH-CAM": ["Our DFT code then relaxed the perfect cell and two of the defect's structures in DD-RSH-CAM, on the same lattice. The perfect cell's atoms moved by up to 0.01 Å, which gained 0.01 eV, and the defect's structures were given the same moves beforehand. The valence-band top and the gap of 3.94 eV are DD-RSH-CAM's by our DFT code for the crystal's own cell, whose atoms were relaxed likewise, but on a k-mesh and with its symmetry kept. That hardly changed the gap. DD-RSH-CAM's share of exact exchange falls from 100% at short range to 23% at long range, which is the inverse of the crystal's electronic permittivity, and is half way between at 0.3 Å.", "At each structure's end our DFT code searched for a lower electronic state, with the net spin free. The atoms were held in that search, so it can miss a state that is lower only once they have moved. For the states that count it found none more than 0.03 eV lower.", "With r²SCAN, VASP also relaxed the states that are stable or nearly so in a larger supercell, of 140 atoms whose images lie 12.4 Å apart, and corrected them likewise. That changed their energies by −0.10 eV at +1. DD-RSH-CAM wasn't run in that cell, and its energies at those charges are given the same changes. Any other charge takes the change of the nearest one that was repeated.", "As the Fermi level rises through the gap, the defect's charge goes from +1 to 0. (+1/0) is shallow: no deeper state of its electron was found, and a hydrogen-like model with a calculated band mass of 0.2 free-electron masses binds it by roughly 0.034 eV. No negative state was found to be stable in the gap.", "Counting from the valence-band top, the study from r²SCAN's energies, in HSE06's gap of 2.5 eV, has (+1/0) shallow, about 0.034 eV from the conduction-band bottom by a hydrogen-like model.", "At a charge of +1, it has 4 Zn at 2.34 to 2.41 Å, where O had 4 Zn at 1.97 Å.", "In DD-RSH-CAM some of the charge is in a band at a charge of 0, so that state is left out.", "The defect's own relaxation in DD-RSH-CAM gained 0.02 eV at +1.", "These further numbers aren't settled. A state at a charge of 0 isn't counted, since some of the charge is in a band. If it is counted, then by DD-RSH-CAM's own states, at +1 and 0, (+1/0) lies 0.25 eV inside the conduction band. The energy of so spread an electron depends on the cell. At its one k-point, the perfect crystal's lowest empty level lies 0.88 eV above the conduction-band bottom, and the electron gains up to 0.43 eV by exchange with itself.", "A shallow level's depth isn't the hybrid's own, since the model takes the mass and permittivity that the study in r²SCAN used. In our tests on oxides of Zn, Cd or main-group metals, DD-RSH-CAM's gap was usually wider than the measured one, in nine of them by 0.7 eV on average. So this gap may be too wide, and levels may lie nearer one edge or both than is given."]}, "run_times": ["HSE06 single point, with a search for lower states, in our DFT code (72 atoms): 217 s on 8 vCPUs (AMD EPYC).", "HSE06 relaxation, with a search for lower states, in our DFT code (72 atoms): 137 s on 8 vCPUs (AMD EPYC).", "HSE06 band edges of the host in our DFT code (4 atoms): 7 s on 16 vCPUs (AMD EPYC).", "HSE06 relaxation of the host's own cell in our DFT code (4 atoms): 24 s on 8 vCPUs (Intel Xeon).", "HSE06 band edges of the host in our DFT code (4 atoms): 31 s on 8 vCPUs (Intel Xeon).", "HSE06 relaxation, with a search for lower states, in our DFT code, 2 runs (72 atoms): 13 to 20 s each on one H200.", "DD-RSH-CAM single point, with a search for lower states, in our DFT code (72 atoms): 311 s on 8 vCPUs (AMD EPYC).", "DD-RSH-CAM relaxation, with a search for lower states, in our DFT code (72 atoms): 222 s on 8 vCPUs (AMD EPYC).", "DD-RSH-CAM band edges of the host in our DFT code (4 atoms): 9 s on 16 vCPUs (AMD EPYC).", "DD-RSH-CAM relaxation of the host's own cell in our DFT code (4 atoms): 46 s on 8 vCPUs (Intel Xeon).", "DD-RSH-CAM band edges of the host in our DFT code (4 atoms): 44 s on 8 vCPUs (Intel Xeon).", "DD-RSH-CAM relaxation, with a search for lower states, in our DFT code (72 atoms): 26 s on one H100.", "DD-RSH-CAM relaxation, with a search for lower states, in our DFT code (72 atoms): 25 s on one H200.", "HSE06 single point of a reference in our DFT code, 2 runs (2 atoms): 6 to 10 s each on 8 vCPUs (AMD EPYC).", "r²SCAN single point, with a search for lower states, in our DFT code, 2 runs (72 atoms): 30 to 53 s each on 8 vCPUs (AMD EPYC).", "r²SCAN single point of a reference in our DFT code, 2 runs (2 atoms): 4 to 9 s each on 8 vCPUs (AMD EPYC)."]}